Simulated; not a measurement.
{"formula": "CsLaPdO3", "space_group": "C2/m", "property": "effective masses", "method": {"name": "r²SCAN without spin–orbit coupling or phonons, as the bare bands' conductivity masses, averaged over each edge's carriers at 300 K", "program": "The DFT code and BoltzTraP2 26.3.1"}, "notes": ["A carrier's mass is the harmonic mean over directions.", "The distance to the next band is the least at one k-point, among the states within 0.1 eV of the edge.", "Values are capped at 50 mₑ. A heavier mass is only rough, and the interpolation's noise can make it far too light.", "Coordinates of k are in the reciprocal axes of the conventional cell."], "caution": "Some of these results are doubtful; see the notes after them.", "structure": {"cell": {"a": 13.595, "b": 4.007, "c": 8.198, "beta": 104.37}, "sites": [["Cs", "4i", 0.1405, 0, 0.0629], ["La", "4i", 0.1493, 0, 0.575], ["Pd", "4i", 0.4901, 0, 0.7023], ["O", "4i", 0.0089, 0, 0.3251], ["O", "4i", 0.3323, 0, 0.6213], ["O", "4i", 0.3556, 0, 0.2429]], "relaxed_in": "r²SCAN", "starting_structure": "a calculated one, made by putting other elements into a structure from the Materials Project or the Crystallography Open Database and relaxing it with the learned potential PET-OMat"}, "values": {"electron_mass_mₑ": 0.49, "electron_masses_by_direction_mₑ": {"along b": 0.18, "at 7° from the normal to the bc plane": 2.9, "at 7° from c": 20}, "electron_density_of_states_mass_mₑ": 1.7, "effective_density_of_conduction_states_at_300_K_per_cm3": 5.4e+19, "conduction_bottom_at": "zone-boundary point k = (1, 0, 0)", "distance_to_the_next_conduction_band_eV": 0.1, "hole_mass_mₑ": 3.1, "hole_masses_by_direction_mₑ": {"along b": 1.2, "along c": 6.4, "normal to the bc plane": "over 50"}, "hole_density_of_states_mass_mₑ": 6.2, "effective_density_of_valence_states_at_300_K_per_cm3": 3.9e+20, "valence_top_at": "zone-boundary point k = (0.5, 0.5, 0)", "distance_to_the_next_valence_band_eV": 0.09}, "ground_state": {"method": "r²SCAN", "program": "dft", "energy_above_hull_meV_per_atom": 0, "magnetic_order": "none"}, "notes_on_the_results": {"notes": ["Holes, whose edge lies at the zone-boundary point k = (0.5, 0.5, 0): 1.24 mₑ along b, 6.36 along c and 170 normal to the bc plane, with a harmonic mean of 3.10. Their density-of-states mass, with all bands and valleys, is 6.18 mₑ. At the edge's own wavevector, the next band lies 0.17 eV lower. Among the states within 0.1 eV of the edge, that vertical distance falls to about 0.09 eV.", "The gap of these bands, 0.64 eV, is well under HSE06's with spin–orbit coupling, 2.12, so a light band's mass is probably too light.", "The remaining notes are on the crystal's structure and ground state.", "In our tests on compounds of Rh, Ir, Pd, Pt or Au with oxygen or a halogen, so narrow a gap in r²SCAN was typically 45 to 65% narrower than HSE06's, which may itself be too wide."], "on_the_method": {"known_error": "We have no test on bands as narrow as its holes', whose masses depend strongly on the functional, and whose real carriers often hop as small polarons."}}, "run_times": {"this_property": ["r²SCAN single point with band energies, 5 runs (12 atoms, 120 k-points): from 8 s (bands at 69 k-points) to 37 s (bands at 320 k-points) on 16 vCPUs, summing to 91 s.", "r²SCAN single point with band energies (12 atoms, 120 k-points, bands at 1 k-point): 15 s on 4 vCPUs (Intel Xeon).", "BoltzTraP2, band interpolation and Boltzmann transport (12 atoms, 6 bands, 584 irreducible k-points): 7 s on 4 vCPUs (Intel Xeon).", "Together these used 26 vCPU-minutes."]}}